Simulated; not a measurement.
{"what": "The least recoil energy that knocks NH off a surface, as in sputtering and in the ion step of plasma atomic layer etching", "surface": "amorphous Si₂N₂O with 1.7 NH₂, 3.4 OH and 3.4 NH per nm²", "kick": "It's given to the group NH, led by its N, along the outward normal. All its atoms get the same velocity, whereas a real collision usually hits one. Of a recoil of the N alone, only 93% would be the motion of the group as a whole, so its threshold could be quite different.", "series": "Other records change the material, its ending, the modifier, its coverage, the kicked atoms or the angle.", "method": "Born–Oppenheimer molecular dynamics in plane-wave PAW DFT, with r²SCAN in VASP, a cutoff of 400 eV and no dipole correction. It has Γ alone, Gaussian smearing of 0.08 eV, whose free energy it follows, and the PAW files H, N, O and Si.", "search": "The kicked atoms are given one common velocity, and the rest start still, at 0 K. Velocity Verlet moves them on VASP's forces, with no thermostat and a time step that keeps each move under about 0.1 Å. As bonds stretch, the electrons are solved again from spin-polarised starts, and a lower state is taken. A trial near the threshold then goes back to about where that state became the lower. The energy that it still gains is added to the outward motion of the kicked atoms and their ligands. A trial ends once the leading atom has turned back, or has come clear, with whatever it carries, by 2.5 Å more than the covalent radii's sum and at least 4 Å, or by 0.8 Å less once it's over the whole slab and pulled by under 0.2 eV/Å. One that does neither in 1.6 ps or 700 steps, or that nears the slab's next image, counts as not leaving. One that is clear counts as leaving if it has energy to spare. That is its kinetic energy along the normal, less the binding that remains and the numerical drift of the total energy, of which a hot molecule, or one with atoms that weren't kicked, is charged only its rise's share. The binding comes from the slab and the fragment calculated apart, each neutral and as it stands. Kicks are tried until one that takes it off and one that doesn't lie within 6%. That assumes that a stronger kick never does less, which can fail where the atom runs into others or can take them with it. Where that seemed likely, a weaker kick was tried too.", "limits": "This is one site and one direction, and counts only the first flight. What leaves is taken to be neutral, and the electrons stay in their lowest state that was found. Their total spin is free to change, which a real flight may be too quick for, and would then cost more. There are no vibrations, which would spread the threshold, and no spin–orbit coupling, which would lower it for a heavy open-shell atom. It isn't the ion energy at which sputtering begins, since an ion passes on only part of its energy, and that has to be turned outwards.", "check_against_measurements": "Three thresholds in r²SCAN were checked against electron-beam damage. A threshold's largest part is the energy to free an atom, which was checked by 24 elements' cohesive energies, without zero-point or spin–orbit terms. In r²SCAN those are a mean of 0.36 eV (6%) off, and the differences between elements 0.51 eV (25%), of which 94% have the right sign. The three thresholds meet the marks that were set beforehand, and those differences miss theirs, of 20%. Neither check has a surface of this sort, so it's unchecked.", "slab": "H₂₄N₃₈O₁₈Si₃₅, over 118 Å². The slab was cut from a glass that learned NEP potentials quenched from the melt, and that r²SCAN+rVV10 relaxed to zero stress. Its lower part is held, and the cut bonds there are capped with H. The learned PET-MAD-S 1.6 annealed both the glass and the slab's top, and r²SCAN+rVV10 then chose among several forms. This is one patch of 1.2 nm² of one glass, whose sites differ from each other and from other patches'. Its top has tetrahedra that share an edge, which may be unusually reactive. A search found a rearranged form of the unmodified surface that r²SCAN+rVV10 puts 2.60 eV a cell lower, which wasn't used. Its lattice is r²SCAN+rVV10's, from our DFT code. Its free atoms were relaxed in r²SCAN in VASP, to a largest force of 0.03 eV/Å.", "threshold_in_r²SCAN": {"eV": 10.4, "between_eV": [10.1, 10.66], "found": "as the middle of those two kicks, to within 2.7%", "the_N_leaves_just_above_it_as": "NH", "ratio_to_the_frozen_removal_energy": 1.4}, "the_kicked_atoms": {"about": "In r²SCAN, before the kick. Bonds are judged by distance, up to 1.25 times the covalent radii's sum, but none is counted between a compound's cations, and only one for an H on a non-metal. Bader's charges scatter by about 0.1 e between like atoms.", "kicked_mass_Da": 15.0, "depth_of_the_N_under_the_highest_atom_Å": 1.94, "bonds_to_the_rest_Å": {"N–Si": [1.7, 1.72]}, "bonds_within_the_group_Å": {"N–H": [1.02]}, "Bader_charges_e": {"the_kicked_N": -1.98, "the_whole_group": -1.5, "mean_of_the_atoms_that_hold_it": {"Si": 3.12}}, "the_slab's_gap_on_these_k_points_eV": 4.48}, "frozen_removal_energy": {"about": "The energy to take the kicked atoms far away with every atom frozen, theirs and the slab's, as single points on the r²SCAN structure. The slab and the free atoms are each neutral, and each the lowest that a few starting spins led to. The other methods start from r²SCAN's electronic states, and only rVV10 has long-range dispersion. Nothing relaxes, so it's more than a desorption energy.", "eV": {"r²SCAN": 7.4, "r²SCAN+rVV10": 7.5, "PBEsol": 7.68, "RPBE": 6.73, "HSE06": 7.37}, "the_methods": "agree that it costs energy", "spread_eV": 0.95, "spread_%_of_r²SCAN's": 12.8, "moments_in_r²SCAN_μB": {"free NH": 2, "the slab that is left": 0.0}}, "trials_in_r²SCAN": [{"kick_eV": 10.1, "outcome": "the N turned back", "after_fs": 51, "steps_calculated": 58, "highest_rise_of_the_group's_centre_Å": 1.93, "gained_by_changes_of_spin_state_eV": 0.03, "drift_of_the_total_energy_%_of_the_kick": 0.6}, {"kick_eV": 10.66, "outcome": "NH leaves", "after_fs": 97, "steps_calculated": 118, "highest_rise_of_the_group's_centre_Å": 4.36, "kinetic_energy_along_the_normal_eV": 0.93, "binding_that_remains_eV": 0.05, "spare_eV": 0.83, "gained_by_changes_of_spin_state_eV": 0.05, "drift_of_the_total_energy_%_of_the_kick": 1.3}], "the_slowest_flight_that_left": {"about": "In r²SCAN, after the kick of 10.66 eV. The rise, the kinetic energy and the pull are along the normal, for the centre of mass of the kicked atoms with any ligands that hung on them, less any that have broken away. Their moment is that within the PAW spheres, which hold only part of it.", "columns": ["fs", "rise_Å", "kinetic_energy_eV", "the_cell's_potential_energy_eV", "pull_back_eV_per_Å", "moment_μB"], "rows": [[4.76, 0.54, 8.4, 2.21, 7.44, 0.0], [10.3, 1.03, 4.37, 5.55, 7.64, 0.0], [18.48, 1.52, 1.73, 6.85, 3.72, 0.3], [30.84, 2.0, 1.13, 8.62, -0.45, 1.1], [44.21, 2.51, 1.01, 8.04, 0.46, 1.19], [58.4, 3.01, 0.95, 7.72, -0.01, 1.27], [73.3, 3.53, 0.95, 7.5, 0.03, 1.27], [87.17, 4.01, 0.94, 6.94, 0.03, 1.26]], "hardest_pull_eV_per_Å": 8.48, "at_a_rise_of_Å": 0.79, "as_NH_comes_clear": {"angle_from_the_normal_deg": 27, "kinetic_energy_of_its_sideways_motion_eV": 0.24, "kinetic_energy_of_its_rotation_and_vibration_eV": 0.65, "kinetic_energy_of_the_slab_eV": 1.93, "largest_move_of_an_atom_of_the_slab_Å": 1.07}}, "tests_of_the_method": {"The frozen removal energy in r²SCAN on a shifted 2×2 mesh": {"eV": 7.41, "difference_eV": 0.01, "difference_%": 0.2}}, "structure": {"about": "In Å, with atoms counted from 0.", "cell": [[10.922, 0.0, 0.0], [0.068, 10.791, 0.0], [0.0, 0.0, 25.7]], "symbols": ["N", "O", "Si", "N", "N", "Si", "Si", "N", "Si", "N", "Si", "Si", "N", "Si", "N", "Si", "Si", "N", "N", "N", "N", "N", "O", "Si", "O", "O", "Si", "N", "N", "Si", "Si", "N", "Si", "Si", "N", "Si", "Si", "O", "O", "Si", "N", "N", "O", "N", "N", "Si", "O", "N", "N", "Si", "O", "N", "Si", "Si", "Si", "N", "Si", "N", "N", "Si", "N", "Si", "Si", "Si", "N", "N", "N", "O", "O", "N", "O", "Si", "Si", "O", "Si", "Si", "N", "O", "N", "Si", "N", "Si", "N", "Si", "N", "H", "H", "H", "H", "H", "H", "H", "H", "H", "H", "H", "H", "H", "H", "H", "H", "O", "H", "O", "H", "N", "H", "H", "O", "H", "O", "H", "N", "H", "H"], "positions": [[0.896, 10.101, 2.853], [9.733, 1.228, 3.785], [10.594, 10.637, 3.956], [7.094, 8.241, 3.956], [2.712, 3.195, 4.079], [10.137, 7.73, 4.165], [4.576, 6.609, 4.206], [9.49, 9.339, 4.226], [7.427, 6.565, 4.23], [7.232, 0.273, 4.261], [1.631, 9.395, 4.302], [1.142, 3.917, 4.402], [7.762, 3.068, 4.436], [8.35, 1.5, 4.583], [0.922, 7.84, 4.628], [7.85, 9.495, 4.861], [3.59, 1.934, 4.909], [8.939, 6.819, 5.06], [6.018, 6.035, 5.082], [0.775, 10.541, 5.269], [3.588, 7.161, 5.469], [1.164, 5.246, 5.554], [0.424, 2.97, 5.571], [1.85, 6.815, 5.665], [4.874, 2.335, 5.835], [2.588, 1.441, 6.069], [8.107, 3.356, 6.133], [8.503, 1.684, 6.304], [9.365, 4.446, 6.44], [9.002, 6.091, 6.548], [0.161, 4.258, 6.594], [7.649, 9.655, 6.616], [1.459, 0.439, 6.61], [6.163, 5.465, 6.73], [6.686, 3.827, 6.952], [3.834, 7.179, 7.191], [7.768, 0.534, 7.255], [2.45, 10.034, 7.278], [10.336, 6.604, 7.296], [5.57, 2.562, 7.292], [2.104, 7.258, 7.349], [7.524, 6.305, 7.395], [4.797, 5.891, 7.499], [0.436, 1.039, 7.892], [6.267, 1.102, 7.966], [1.81, 8.778, 8.079], [4.387, 8.371, 8.158], [0.421, 4.015, 8.327], [0.139, 9.105, 8.085], [7.959, 9.213, 8.334], [4.616, 3.348, 8.326], [8.804, 10.729, 8.536], [10.425, 7.636, 8.558], [0.838, 2.414, 8.875], [10.47, 10.611, 8.686], [8.825, 7.914, 8.976], [7.999, 6.415, 9.04], [2.456, 2.225, 9.344], [6.64, 9.344, 9.443], [5.929, 0.19, 9.463], [8.985, 5.158, 9.77], [3.986, 8.98, 9.677], [10.749, 5.07, 9.719], [3.684, 3.369, 9.62], [2.309, 8.679, 9.733], [0.366, 6.738, 9.709], [4.315, 10.69, 9.779], [10.915, 2.149, 10.277], [3.175, 4.815, 10.117], [6.878, 6.463, 10.31], [10.73, 10.475, 10.316], [3.245, 1.129, 10.442], [1.369, 7.672, 10.788], [6.615, 1.049, 10.685], [6.447, 8.11, 10.733], [7.719, 5.069, 11.004], [4.358, 2.429, 10.92], [6.733, 3.771, 10.948], [4.773, 8.213, 10.968], [0.333, 0.878, 11.248], [0.608, 4.573, 11.169], [2.248, 5.014, 11.481], [2.016, 0.676, 11.545], [6.011, 2.378, 11.41], [2.343, 6.682, 11.798], [0.708, 9.594, 2.0], [6.426, 8.573, 3.28], [3.106, 3.447, 3.18], [6.286, 0.528, 4.525], [7.761, 3.693, 3.649], [10.115, 7.177, 2.79], [3.903, 5.499, 3.486], [4.85, 7.588, 3.139], [7.608, 5.787, 2.981], [3.095, 9.39, 4.338], [0.412, 4.178, 3.15], [4.053, 0.94, 3.923], [4.242, 7.465, 11.414], [2.208, 6.923, 12.777], [2.283, 10.743, 12.231], [0.335, 3.676, 11.549], [0.475, 8.47, 11.901], [10.777, 9.108, 11.51], [7.34, 8.539, 12.037], [7.753, 7.803, 12.511], [8.303, 5.276, 12.588], [8.075, 4.568, 13.276], [9.274, 5.559, 12.686], [10.496, 0.974, 12.672], [9.538, 0.863, 12.68], [2.839, 4.15, 12.723], [3.351, 3.37, 12.435], [6.308, 2.182, 13.078], [5.913, 2.841, 13.739], [6.256, 1.241, 13.452]], "held_atoms": [0, 1, 2, 3, 4, 5, 6, 7, 8, 9, 10, 11, 12, 13, 14, 15, 16, 17, 18, 19, 20, 21, 22, 23, 24, 25, 26, 27, 28, 29, 30, 85, 86, 87, 88, 89, 90, 91, 92, 93, 94, 95, 96], "kicked_atoms": [84, 98], "direction_of_the_kick": [0, 0, 1], "moves_of_over_0.2_Å_by_the_end_of_the_trial_at_10.66_eV": {"Si 72": [0.22, -0.33, 0.01], "Si 81": [-0.11, 0.21, -0.15], "N 84": [-0.8, -1.22, 4.48], "H 98": [-1.41, -1.42, 2.71], "O 101": [0.54, -0.51, 0.28], "H 102": [0.59, -0.37, 0.6], "H 106": [-0.1, 0.26, 0.21], "O 110": [-0.28, 0.8, 0.15], "H 111": [-0.41, 0.73, 0.67]}}, "run_times": ["r²SCAN relaxation in VASP (115 atoms): 562 s on 32 vCPUs (Intel Xeon).", "single point in VASP (r²SCAN), 5 runs (113 to 115 atoms): 48 to 288 s each on 32 vCPUs (AMD EPYC, Intel Xeon).", "single points of a free atom or molecule in VASP, in several spin states (r²SCAN), 2 runs (2 atoms): 52 to 60 s each on 16 vCPUs (AMD EPYC).", "a leg of a r²SCAN trajectory in VASP, 3 runs (115 atoms): 763 to 5,084 s each on 32 vCPUs (AMD EPYC).", "single points in VASP (r²SCAN, r²SCAN+rVV10, PBEsol, RPBE), 2 runs (113 to 115 atoms): 78 to 89 s each on 32 vCPUs (AMD EPYC, Intel Xeon).", "single points of a free atom or molecule in VASP, in several spin states (r²SCAN, r²SCAN+rVV10, PBEsol, RPBE) (2 atoms): 78 s on 16 vCPUs (Intel Xeon).", "r²SCAN single point in VASP, with Bader's charges by critic2 (115 atoms): 102 s on 32 vCPUs (AMD EPYC).", "single points in VASP (r²SCAN, HSE06), 2 runs (113 to 115 atoms): 317 to 320 s each on 32 vCPUs (AMD EPYC).", "single points of a free atom or molecule in VASP, in several spin states (r²SCAN, HSE06) (2 atoms): 66 s on 16 vCPUs (Intel Xeon)."]}